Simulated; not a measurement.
{"formula": "Ba2Ag2In", "space_group": "P4/mbm", "property": "electric field gradients and quadrupole couplings", "method": {"name": "r²SCAN", "program": "dft", "known_error": "In our tests on 74 crystals, 83 quadrupole couplings of various elements lay typically 10% from the measured ones, and within 25% four times in five, though small ones can be far off."}, "notes": ["The gradients are for atoms at rest. Vzz is the tensor's principal value of largest size. A coupling is the size of eQVzz/h, for the isotope's tabulated quadrupole moment Q (Stone, IAEA, INDC(NDS)-0833, 2021).", "Spin–orbit coupling is left out, which can move the gradients at and beside In. In our tests it moved some heavy elements' by next to nothing, and Bi's in Bi₂Se₃ by over half."], "caution": "Some of these results are doubtful; see the notes after them.", "structure": {"cell": {"a": 8.492, "c": 4.531}, "sites": [["Ba", "4g", 0.1843, 0.6843, 0], ["Ag", "4h", 0.3832, 0.8832, 0.5], ["In", "2b", 0, 0, 0.5]], "relaxed_in": "r²SCAN", "starting_structure": "a calculated one from the Alexandria database"}, "values": {"sites": {"Ba": {"Vzz_1e21_V_per_m2": -3.8, "asymmetry": 0.99, "isotope": "137Ba", "quadrupole_coupling_size_MHz": 21.7, "highest_NQR_line_MHz": 12.5}, "Ag": {"Vzz_1e21_V_per_m2": 10.3, "asymmetry": 0.28}, "In": {"Vzz_1e21_V_per_m2": 4.69, "asymmetry": 0.0, "Vzz_axis": "along c", "isotope": "115In", "quadrupole_coupling_size_MHz": 87.5, "highest_NQR_line_MHz": 14.6}}}, "ground_state": {"method": "r²SCAN", "program": "dft", "energy_above_hull_meV_per_atom": 82, "magnetic_order": "none"}, "notes_on_the_results": {"notes": ["By Löwdin's projections, In's p orbital along the axis of Vzz holds 0.64 electrons, and the two across it 0.78 each on average. These counts move charge from anions to cations, so they compare only between sites with like neighbours, and to about 0.03 electron. In our tests an imbalance of under 0.2 electron followed the gradient poorly.", "At Ba and Ag, a coarser mesh of k-points may change the gradient by up to a quarter, or by 0.04 × 10²¹ V/m² where it is small.", "Where the asymmetry is near 1, Vzz's sign and axis say little.", "The remaining notes are on the crystal's structure and ground state.", "Another structure of this formula, one from Alexandria in space group Immm, lies 53 meV per atom below the crystal."]}, "run_times": {"this_property": ["r²SCAN single point with electric field gradients, 2 runs (10 atoms): 12 s (576 k-points) and 19 s (1,176 k-points) on 16 vCPUs (Intel Xeon).", "r²SCAN single point (10 atoms, 252 k-points): 26 s on 4 vCPUs (Intel Xeon).", "Together these used 10 vCPU-minutes."]}}